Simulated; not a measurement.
{"material": "amorphous Si₈₀La₁₅Zr₅ oxynitride with 35% N", "nominal_atomic_percent": {"La": 5.69, "N": 21.73, "O": 40.36, "Si": 30.32, "Zr": 1.9}, "how_its_cells_were_made": "The learned potential PET-MAD-S 1.6 cooled 6 melts of about 99 atoms (starting temperature 3800 to 4200 K) at 84 to 92 K/ps, with its pressure corrected to DFT's, to 45% of their starting temperature, and then to 300 K in a few ps. VASP, in r²SCAN+rVV10 without spin, then relaxed each glass's atoms and volume at 0 K. Springs kept the hot anions from pairing. So fast a quench leaves more disorder than a real glass has, and the composition may really crystallise or unmix.", "cell": "Number 2 of 6. One cell's values scatter about the glass's.", "atoms_in_the_cell": {"La": 5, "N": 21, "O": 40, "Si": 30, "Zr": 2}, "structure": {"method": "A learned potential's quench, last relaxed in r²SCAN+rVV10 by our DFT code.", "cubic_cell_side_angstrom": 11.047, "positions_angstrom": {"La": [[9.77, 4.41, 5.1], [0.31, 9.99, 9.5], [2.68, 3.94, 3.84], [9.27, 8.53, 4.37], [5.36, 6.61, 6.26]], "N": [[4.0, 0.12, 10.16], [7.59, 0.29, 7.19], [6.79, 7.75, 10.16], [0.26, 1.41, 9.18], [6.46, 2.45, 5.93], [5.25, 1.21, 1.27], [9.29, 10.29, 2.61], [2.65, 10.48, 5.49], [6.86, 7.61, 4.11], [1.51, 8.29, 5.86], [7.77, 1.61, 2.2], [4.93, 5.95, 0.36], [10.34, 6.56, 6.25], [4.72, 0.68, 7.43], [2.42, 10.04, 8.21], [7.73, 5.33, 10.64], [1.5, 9.38, 3.15], [7.36, 4.86, 4.74], [6.32, 10.21, 2.85], [10.94, 10.62, 4.84], [9.37, 2.01, 5.83]], "O": [[0.85, 1.51, 6.51], [3.78, 10.03, 1.64], [1.2, 5.47, 4.83], [2.2, 5.1, 1.2], [8.7, 8.64, 6.9], [0.89, 3.24, 0.05], [10.14, 10.77, 7.31], [6.21, 3.52, 0.79], [5.7, 3.04, 3.32], [10.66, 5.51, 0.12], [9.61, 3.47, 9.93], [1.81, 1.34, 3.57], [3.25, 2.22, 5.46], [8.81, 6.58, 8.58], [4.12, 8.34, 6.76], [10.36, 2.1, 3.01], [10.06, 1.46, 0.56], [3.71, 4.34, 7.94], [5.79, 8.05, 1.59], [1.89, 5.35, 9.72], [4.76, 4.33, 5.4], [7.81, 0.24, 4.63], [6.13, 9.77, 8.56], [6.98, 5.62, 2.16], [9.1, 3.83, 1.41], [4.05, 5.41, 2.92], [4.28, 8.58, 3.64], [1.1, 3.74, 7.8], [1.77, 9.77, 0.17], [1.98, 6.15, 7.23], [9.16, 6.34, 3.56], [2.76, 1.82, 8.29], [6.33, 5.93, 8.17], [6.32, 1.27, 9.48], [6.55, 10.31, 11.03], [4.16, 8.49, 10.57], [8.58, 9.79, 9.26], [10.87, 8.13, 8.44], [4.28, 0.62, 3.73], [2.94, 7.49, 1.67]], "Si": [[7.07, 9.37, 9.82], [5.38, 7.6, 0.1], [3.33, 9.83, 10.98], [1.16, 2.12, 7.99], [2.98, 8.78, 2.63], [9.25, 4.63, 11.01], [8.68, 10.14, 7.63], [7.54, 6.1, 3.59], [3.58, 5.98, 1.5], [0.99, 6.64, 6.01], [9.29, 2.27, 1.81], [6.18, 3.68, 4.79], [6.43, 5.12, 0.74], [6.18, 0.29, 8.09], [4.93, 0.01, 2.42], [5.55, 0.57, 10.74], [3.44, 0.29, 8.51], [6.27, 2.41, 1.94], [2.8, 9.24, 6.74], [7.84, 0.03, 2.99], [7.8, 1.37, 5.85], [10.52, 0.78, 6.05], [7.38, 6.36, 9.3], [1.33, 9.64, 4.82], [2.21, 4.89, 8.19], [10.74, 2.36, 10.38], [2.95, 0.83, 4.63], [5.88, 8.56, 3.12], [1.11, 4.85, 11.04], [9.75, 7.42, 7.58]], "Zr": [[4.49, 2.72, 6.94], [0.09, 0.14, 2.82]]}}, "density": {"method": "The volume that VASP's r²SCAN+rVV10 gave after the learned potential's quench.", "known_error": "It was 4% from the measured density (root mean square) in 45 oxide glasses and dense films.", "g_per_cm3": 3.27}, "thermal_conductivity": {"method": "Calculated by the harmonic theory of Allen and Feldman, in r²SCAN+rVV10 without spin, by our plane-wave PAW DFT code. That relaxed the cell's atoms again at its volume, to 0.003 eV/Å, and found its force constants by perturbation theory, at 500 eV and Γ. They were interpolated to 4×4×4 wavevectors, with the long-ranged forces of the Born charges. A mode's diffusivity sums its couplings to the others by the heat flux, and we gave that sum's delta function a Gaussian's standard deviation of 1.6 meV, which is four spacings of the lower half of the modes. The modes have Bose–Einstein statistics, and the structure is frozen at every temperature. Anharmonicity, the long free paths of sound waves, any electrons' heat and a film's interfaces are left out.", "known_error": "It usually reads low, and it failed its check on films. For about 55 bulk oxide glasses at room temperature, it gave a median 0.8 of the measured value, and 0.65 to 1.1 for eight in ten. About a quarter of those were measured as diffusivities, which we multiplied by our own heat capacities. For 19 oxide and nitride films the median was 0.8 too, but that range was 0.5 to 1.6, and it predicted the changes between one laboratory's films no better than assuming none. In–Zn and In–Ga–Zn oxides read 0.45 to 0.75, and no oxide of Hf or Zr could be checked. Other temperatures are nearly unchecked, and the cold values can be much lower still, as Si₃N₄'s was at 100 K.", "at_300_k_w_per_m_k": 0.758, "along_x_y_and_z_at_300_k_w_per_m_k": [0.793, 0.787, 0.695], "by_temperature_w_per_m_k": {"100 K": 0.328, "150 K": 0.484, "200 K": 0.601, "250 K": 0.69, "300 K": 0.758, "400 K": 0.853, "500 K": 0.912, "600 K": 0.951}}, "dielectric_response": {"method": "Perturbation theory in r²SCAN+rVV10 by our DFT code, on a shifted 2×2×2 mesh, with the ions' part from the harmonic modes at Γ. One soft mode can dominate that part in a cell.", "known_error": "These weren't themselves checked against measurements. In 356 oxide cells both constants were a median 2% above those of a method in VASP, whose static constant erred by about 25% against measured oxides. That one was 1.6 to 1.8 times too high for five of nine films with much La or Zr, and only 0.4 to 0.6 of the four highest measured constants, those of Nb₂O₅, SrTa₂O₆, LaLuO₃ and a bismuth borate.", "electronic_dielectric_constant": 3.11, "static_dielectric_constant": 8.24, "mean_born_charges_e": {"La": 3.91, "N": -2.29, "O": -1.93, "Si": 3.24, "Zr": 4.25}}, "run_times": ["r²SCAN+rVV10 relaxation, perturbation theory with a field and Allen–Feldman sums in our DFT code (98 atoms): 434 s on 16 vCPUs (AMD EPYC)."]}